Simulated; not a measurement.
{"material": "Hf0.25Zr0.75O2 with uncompensated vacancies on 6.25% of the O sites, stress-free", "series": ["Hf0.25Zr0.75O2 with n uncompensated anion vacancies, in a cell of 32 formula units, stress-free: the number n changes", "Fluorite oxides with 4 uncompensated anion vacancies, in a cell of 32 formula units, stress-free: the host changes"], "method": "Plane-wave PAW DFT in our DFT code, with static nuclei, in a neutral periodic cell of 32 formula units, Zr24Hf8O60. Structures were searched with the learned potential PET-MAD, which also proposed the steps, and relaxed on r²SCAN+rVV10's forces at the k-point (¼, ¼, ¼). Values in r²SCAN, PBEsol and LDA are each relaxed again in that functional, on its own lattice, and HSE06's are single points on the r²SCAN+rVV10 structures. Energies, gaps and charges are taken on four k-points that include Γ, after a search for lower electronic states, which also tries spin in the main method, and in the others if the gap is narrow. A gap is between the last filled and the first empty level there, a defect's included. The smooth cutoff is centred at 570 eV, or 510 eV in HSE06. The cell's edges are free and its angles held. The polar phase's long axis is a, its polar and spacer layers alternate along b, and its polar axis is c. Space groups are those of the pure oxides. The starting state was tested for a plateau by relaxing its atoms further, towards 0.001 eV/Å, and then its cell if they moved, and any fall of over 0.5 meV per formula unit was kept. The reversed states and any minimum on a route weren't tested so. The cations are in one fixed quasi-random arrangement. Coordinations are Hoppe's effective ones, with their weighted bond lengths. The dopants' and vacancies' sites aren't searched again in the reversed state, so it can differ in energy. Uniform reversal is a climbing elastic band on which the rows of anions along c are held in step, as is the ions' net shift along a and b. The atoms are otherwise free. A barrier is its top over the starting state. That top wasn't tested for a second unstable direction, so a lower way may lie beside it. The polarisation is half the charge that a reversal moves along c, by Berry phases. Those phases, and the images' and the reversed state's energies, are at (¼, ¼, ¼). The steepest slope is the field along c at which the band's own path would run downhill throughout. Nothing is relaxed in a field, so it only estimates the intrinsic coercive field. Real films switch by nuclei and moving walls, at lower fields. The free path holds no atoms, and its barrier depends on the cell's size. It was searched with PET-MAD, on which its way between the saddles rests. The other methods have only the saddle that is highest in the main one. PET-MAD would relax an uncompensated vacancy as a charged one, so it searched with those filled, and DFT refined the summits with them empty. So a path that begins at such a vacancy wasn't looked for.", "known_errors": ["The checks against measurements give mean differences, for r²SCAN+rVV10 unless another method is named. Our marks were set beforehand. A value's is in brackets, and changes between compositions or stresses have to be within 50% of their size, with 80% going the right way.", "The polarisation by the tetragonal route, against spontaneous ones inferred from Y-doped HfO2 films: 12% off on 3 values (mark 20%). This met our marks.", "That polarisation, against √3 times the remanent one of (111) HfO2 films with Ce, Y or Zr: 2.1 times as large on 5 values (mark 20%); the changes are 46% off; 2 of 2 go the right way. This missed our marks. A remanent value counts only the part of a film that is polar and switches.", "The steepest slope of a uniform reversal's energy against its polarisation, on the route where it's least, against the coercive fields along c of (111) HfO2 films with Ce, Y or Zr: 7.7 times as large on 5 values (mark 50%). This missed our marks. Films switch by nuclei and moving walls.", "Barriers have no measured values. Other dopants weren't checked, nor the effects of vacancies or strain.", "VASP's r²SCAN+rVV10 differs by 4% on 22 barriers (of 74 meV per formula unit on average).", "In undoped crystals, on 24 barriers (of 106 meV per formula unit on average), the differences from the RPA are 5% for r²SCAN+rVV10, 7% for r²SCAN, 5% for PBEsol, 9% for LDA and 12% for HSE06.", "The free path is searched twice, the second time harder, and the lower sound one is kept. ", "Our DFT code warns that the Berry phases' mesh is coarse, but 2×2×4 k-points changed 15 polarisations by 0.3% at most.", "Another quasi-random arrangement of the dopants changed 48 uniform barriers by 11% on average, and 37 meV per formula unit at most."], "doubts": ["Some of these results are doubtful; see the notes after them."], "starting_state": {"r²SCAN+rVV10": {"a_b_c_A": [5.254, 5.053, 5.043], "volume_per_cation_site_A3": 33.47, "by_element": {"Hf": {"coordination": 6.7, "bond_A": 2.129, "bader_charge_e": 2.71}, "Zr": {"coordination": 6.2, "bond_A": 2.141, "bader_charge_e": 2.49}, "O": {"coordination": 3.4, "bond_A": 2.136, "bader_charge_e": -1.36}}, "mean_anion_shifts_from_fluorite_A": {"tetragonal_along_a": 0.368, "polar_along_c": 0.307, "antipolar_along_c": 0.301}}, "gap_eV": {"r²SCAN+rVV10": 1.11, "HSE06": 1.61}}, "uniform_reversal": {"by the tetragonal structure": {"motion": "The threefold oxygens go back through their fluorite sites, and the same layers end polar.", "barrier_meV_per_formula_unit": null, "polarisation_uC_per_cm2": {"PBEsol": 57.7}, "no_polarisation": {"r²SCAN+rVV10": "The Berry phase's branch couldn't be followed from one image to the next.", "r²SCAN": "The gap falls under 0.15 eV on this route.", "LDA": "The gap falls under 0.15 eV on this route."}, "reversed_state's_energy_meV_per_formula_unit": {"r²SCAN+rVV10": 11.3, "r²SCAN": 11.5, "PBEsol": 10.8, "LDA": 10.6}, "no_field": "The r²SCAN+rVV10 band left this route.", "r²SCAN+rVV10": {"tetragonal_minimum": "yes", "images": {"energy_meV_per_formula_unit": [0.0, 21.3, 61.1, 45.7, 56.0, 65.3, 27.2, 61.9, 61.5, 68.7, 82.8, 72.6, 50.3, 20.3, 11.3], "largest_force_left_eV_per_A": 0.96}}, "top": {"r²SCAN+rVV10": {"a_b_c_A": [5.205, 5.082, 5.079], "volume_per_cation_site_A3": 33.58, "by_element": {"Hf": {"coordination": 6.4, "bond_A": 2.116, "bader_charge_e": 2.72}, "Zr": {"coordination": 6.2, "bond_A": 2.149, "bader_charge_e": 2.5}, "O": {"coordination": 3.4, "bond_A": 2.14, "bader_charge_e": -1.36}}, "mean_anion_shifts_from_fluorite_A": {"tetragonal_along_a": 0.28, "polar_along_c": -0.159, "antipolar_along_c": -0.171}}, "gap_eV": {"r²SCAN+rVV10": 0.52, "HSE06": 0.95}}}, "with the layers changing roles": {"motion": "The spacer layers turn polar as the polar ones turn into spacers. Halfway is the Pbcn structure, or the tetragonal one where the antipolar shift vanishes.", "barrier_meV_per_formula_unit": null, "no_polarisation": {"r²SCAN+rVV10": "The Berry phase's branch couldn't be followed from one image to the next.", "r²SCAN": "The Berry phase's branch couldn't be followed from one image to the next.", "PBEsol": "The Berry phase's branch couldn't be followed from one image to the next.", "LDA": "The gap falls under 0.15 eV on this route."}, "reversed_state's_energy_meV_per_formula_unit": {"r²SCAN+rVV10": 16.9, "r²SCAN": 17.3, "PBEsol": 16.2, "LDA": 14.6}, "antipolar_shift_near_halfway_A": {"r²SCAN+rVV10": -0.02, "r²SCAN": -0.01, "PBEsol": 0.01, "LDA": -0.01}, "r²SCAN+rVV10": {"images": {"energy_meV_per_formula_unit": [0.0, 63.0, 2.4, 66.2, 55.0, 48.0, 52.7, 48.3, 59.1, 66.2, 70.4, 55.6, 70.5, 68.3, 98.6, 85.1, 87.5, 84.5, 92.8, 78.7, 75.1, 55.6, 42.7, 27.2, 18.0, 16.9, 17.4, 16.9], "largest_force_left_eV_per_A": 2.51}}, "top": {"r²SCAN+rVV10": {"a_b_c_A": [5.158, 5.084, 5.072], "volume_per_cation_site_A3": 33.25, "by_element": {"Hf": {"coordination": 6.5, "bond_A": 2.141, "bader_charge_e": 2.71}, "Zr": {"coordination": 6.3, "bond_A": 2.158, "bader_charge_e": 2.51}, "O": {"coordination": 3.4, "bond_A": 2.149, "bader_charge_e": -1.36}}, "mean_anion_shifts_from_fluorite_A": {"tetragonal_along_a": 0.239, "polar_along_c": 0.001, "antipolar_along_c": -0.016}}, "gap_eV": {"r²SCAN+rVV10": 0.41, "HSE06": 0.83}}}, "across the cation planes": {"motion": "The threefold oxygens go on through a plane of cations, by the Pbcm structure. That moves charge the opposite way to the other two routes.", "barrier_meV_per_formula_unit": {"r²SCAN+rVV10": 106.7, "r²SCAN": 124.1, "PBEsol": 107.7, "LDA": 94.7, "HSE06": 143.7}, "polarisation_uC_per_cm2": {"r²SCAN+rVV10": 63.2, "r²SCAN": 64.9, "PBEsol": 62.5, "LDA": 61.8}, "steepest_slope_as_a_field_there_and_back_MV_per_cm": {"r²SCAN+rVV10": [12.1, 11.2], "r²SCAN": [13.6, 12.5], "PBEsol": [12.6, 11.6], "LDA": [11.7, 10.7]}, "reversed_state's_energy_meV_per_formula_unit": {"r²SCAN+rVV10": 12.1, "r²SCAN": 12.8, "PBEsol": 11.3, "LDA": 11.0}, "r²SCAN+rVV10": {"anions'_mean_travel_against_the_cations_A": 0.677, "effective_charge_of_an_anion_over_that_travel_e": -2.08, "images": {"charge_switched_uC_per_cm2": [0.0, 7.1, 16.8, 29.9, 46.1, 64.3, 80.7, 95.6, 108.4, 118.4, 126.4], "energy_meV_per_formula_unit": [0.0, 5.7, 26.0, 58.9, 92.1, 106.4, 95.1, 67.8, 38.4, 18.5, 12.1], "largest_force_left_eV_per_A": 0.08}}, "top": {"r²SCAN+rVV10": {"a_b_c_A": [5.29, 5.038, 4.843], "volume_per_cation_site_A3": 32.27, "by_element": {"Hf": {"coordination": 6.2, "bond_A": 2.119, "bader_charge_e": 2.68}, "Zr": {"coordination": 5.9, "bond_A": 2.135, "bader_charge_e": 2.48}, "O": {"coordination": 3.1, "bond_A": 2.121, "bader_charge_e": -1.35}}, "mean_anion_shifts_from_fluorite_A": {"tetragonal_along_a": 0.398, "polar_along_c": 0.628, "antipolar_along_c": 0.627}}, "gap_eV": {"r²SCAN+rVV10": 1.51, "HSE06": 2.05}}}}, "lowest_free_path_found": {"search": "PET-MAD relaxed 14 paths, towards 3 reversed states. The one that was kept, by its r²SCAN+rVV10 top, began as the route with the layers changing roles, taken as a moving front. It has 2 high summits in PET-MAD, of which r²SCAN+rVV10 refined 2.", "barrier_meV_per_formula_unit": null}, "changes": {"from": "Hf0.25Zr0.75O2, stress-free", "the barrier to uniform reversal across the cation planes, in meV per formula unit": {"r²SCAN+rVV10": -31.9, "r²SCAN": -27.9, "PBEsol": -35.9, "LDA": -44.8, "HSE06": -28.9, "methods_agree_on_the_sign": "yes"}, "the polarisation that reverses across the cation planes, in μC/cm²": {"r²SCAN+rVV10": -3.7, "r²SCAN": -3.3, "PBEsol": -4.1, "LDA": -4.6, "methods_agree_on_the_sign": "yes"}}, "r²SCAN+rVV10_structure_at_the_top_across_the_cation_planes": {"cell_A": [[10.58, 0.0, 0.0], [0.0, 10.075, 0.0], [0.0, 0.0, 9.685]], "fractional_positions": {"Hf": "0.0143 0.0144 0.9819; 0.9854 0.2387 0.7251; 0.2655 0.7395 0.4734; 0.4851 0.2382 0.2306; 0.4834 0.2408 0.7247; 0.5146 0.5128 0.9745; 0.7352 0.0101 0.7280; 0.7649 0.2414 0.9762", "Zr": "0.0163 0.0049 0.4751; 0.9826 0.2423 0.2308; 0.0154 0.5095 0.9856; 0.0167 0.5119 0.4687; 0.9811 0.7432 0.2247; 0.9847 0.7382 0.7301; 0.2333 0.0090 0.2290; 0.2333 0.0095 0.7238; 0.2660 0.2408 0.9776; 0.2663 0.2413 0.4748; 0.2355 0.5071 0.2326; 0.2334 0.5105 0.7249; 0.2659 0.7393 0.9815; 0.5148 0.0114 0.9754; 0.5175 0.0078 0.4795; 0.5172 0.5063 0.4831; 0.4851 0.7387 0.2326; 0.4825 0.7421 0.7233; 0.7342 0.0098 0.2261; 0.7663 0.2407 0.4792; 0.7322 0.5098 0.2256; 0.7352 0.5079 0.7249; 0.7659 0.7426 0.9793; 0.7679 0.7402 0.4810", "O": "0.1234 0.1505 0.1037; 0.1250 0.1496 0.3529; 0.1248 0.1501 0.6009; 0.1224 0.1464 0.8524; 0.0493 0.4318 0.2331; 0.1979 0.4292 0.4710; 0.0546 0.4245 0.7263; 0.1964 0.4255 0.9874; 0.1257 0.6497 0.1132; 0.1261 0.6496 0.5928; 0.1263 0.6479 0.8546; 0.0493 0.9314 0.2393; 0.1978 0.9263 0.4740; 0.0518 0.9236 0.7100; 0.1929 0.9252 0.9848; 0.3757 0.1020 0.1031; 0.3764 0.0971 0.3533; 0.3751 0.0996 0.6027; 0.3745 0.1013 0.8511; 0.3043 0.3185 0.2347; 0.4496 0.3176 0.4809; 0.3029 0.3243 0.7256; 0.4457 0.3269 0.9725; 0.3779 0.6000 0.1037; 0.3738 0.6007 0.3545; 0.3753 0.6014 0.6017; 0.3743 0.5998 0.8522; 0.3016 0.8201 0.2317; 0.4491 0.8200 0.4792; 0.3002 0.8232 0.7248; 0.4454 0.8250 0.9752; 0.6246 0.1521 0.1023; 0.6252 0.1489 0.3535; 0.6257 0.1493 0.6038; 0.6250 0.1526 0.8509; 0.5525 0.4248 0.2321; 0.7013 0.4301 0.4858; 0.5531 0.4278 0.7176; 0.6944 0.4269 0.9763; 0.6243 0.6487 0.1014; 0.6250 0.6489 0.3623; 0.6237 0.6492 0.8423; 0.5529 0.9260 0.2318; 0.7017 0.9265 0.4833; 0.5542 0.9278 0.7237; 0.6962 0.9313 0.9734; 0.8740 0.1021 0.1025; 0.8735 0.0995 0.3526; 0.8754 0.0992 0.6024; 0.8763 0.0998 0.8527; 0.8011 0.3240 0.2266; 0.9474 0.3218 0.4730; 0.8054 0.3201 0.7295; 0.9452 0.3244 0.9834; 0.8752 0.6036 0.3426; 0.8762 0.6036 0.6024; 0.8744 0.5993 0.8640; 0.7978 0.8211 0.2182; 0.8037 0.8219 0.7292; 0.9479 0.8261 0.9825"}}, "notes_on_the_results": {"doubts": ["A force of 0.96 eV/Å is left in the top of the route by the tetragonal structure, so its energy isn't given.", "In r²SCAN, PBEsol and LDA, the top of the route by the tetragonal structure didn't settle, so it has no value there.", "In r²SCAN+rVV10 the band by the tetragonal structure doubles back, so its top isn't counted as this route's barrier, and nor are the other methods'.", "In images of the route by the tetragonal structure, our DFT code warned of changed_order and no_initial_moments.", "A force of 2.33 eV/Å is left in the top of the route with the layers changing roles, so its energy isn't given.", "In r²SCAN, PBEsol and LDA, the top of the route with the layers changing roles didn't settle, so it has no value there.", "In r²SCAN the band with the layers changing roles doubles back, so its top isn't counted as this route's barrier.", "In images of the route with the layers changing roles, our DFT code warned of no_initial_moments.", "The search for electronic states lowered the top of the route with the layers changing roles by 0.29 eV a cell in r²SCAN+rVV10 and 0.44 eV a cell in HSE06. The lower energy is used, but the atoms weren't relaxed again in that state.", "A force of 0.38 eV/Å is left in the free path's top, so its energy isn't given.", "r²SCAN+rVV10 found no saddle near the free path's top, which was only relaxed across PET-MAD's path, and wasn't relaxed in other functionals."]}, "run_times": ["tighter r²SCAN+rVV10 relaxations of the phases in our DFT code, 4 runs (92 atoms): 67 to 108 s each on 8 vCPUs (AMD EPYC, Intel Xeon).", "one route's r²SCAN+rVV10 relaxations and elastic bands in our DFT code, with starts and steps from PET-MAD, 5 runs (92 atoms): 10,315 to 28,917 s each on 8 vCPUs (AMD EPYC).", "one route's r²SCAN+rVV10 relaxations and elastic bands in our DFT code, with starts and steps from PET-MAD (92 atoms): 1,555 s on 4 vCPUs (AMD EPYC).", "a search for paths with PET-MAD, and its r²SCAN+rVV10 saddles in our DFT code, 2 runs (92 atoms): 1,713 to 3,440 s each on 16 vCPUs (AMD EPYC, Intel Xeon).", "r²SCAN+rVV10 single points in our DFT code, with a search for lower electronic states and Bader charges (92 atoms): 2,372 s on 16 vCPUs (AMD EPYC).", "the phases, bands and saddle relaxed again in r²SCAN, in our DFT code, with steps from PET-MAD (92 atoms): 39,413 s on 8 vCPUs (AMD EPYC).", "tighter r²SCAN relaxations of the phases in our DFT code (92 atoms): 205 s on 8 vCPUs (AMD EPYC).", "r²SCAN single points in our DFT code, with a search for lower electronic states (92 atoms): 2,236 s on 8 vCPUs (Intel Xeon).", "the phases, bands and saddle relaxed again in PBEsol, in our DFT code, with steps from PET-MAD (92 atoms): 27,927 s on 8 vCPUs (AMD EPYC).", "tighter PBEsol relaxations of the phases in our DFT code (92 atoms): 460 s on 8 vCPUs (Intel Xeon).", "PBEsol single points in our DFT code, with a search for lower electronic states (92 atoms): 681 s on 8 vCPUs (AMD EPYC).", "the phases, bands and saddle relaxed again in LDA, in our DFT code, with steps from PET-MAD (92 atoms): 25,874 s on 8 vCPUs (AMD EPYC).", "tighter LDA relaxations of the phases in our DFT code (92 atoms): 279 s on 8 vCPUs (Intel Xeon).", "LDA single points in our DFT code, with a search for lower electronic states (92 atoms): 2,394 s on 8 vCPUs (Intel Xeon).", "HSE06 single points in our DFT code, with a search for lower electronic states (92 atoms): 278 s on one H200.", "r²SCAN+rVV10 single points in our DFT code, with a search for lower electronic states and Berry phases (92 atoms): 4,403 s on 16 vCPUs (AMD EPYC).", "r²SCAN single points in our DFT code, with a search for lower electronic states and Berry phases (92 atoms): 21,922 s on 8 vCPUs (Intel Xeon).", "PBEsol single points in our DFT code, with a search for lower electronic states and Berry phases (92 atoms): 3,434 s on 8 vCPUs (Intel Xeon).", "LDA single points in our DFT code, with a search for lower electronic states and Berry phases (92 atoms): 9,042 s on 8 vCPUs (Intel Xeon)."]}